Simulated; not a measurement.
{"material": "amorphous SiO₂/largely crystalline HfO₂ with an oxide layer of 50% Mg and 50% Zr", "family": "dipole layers between amorphous silica and largely crystalline hafnia", "design": {"dopant": "Zr", "codopant": "Mg", "share": 50}, "added_cations_1e14_per_cm2": {"Mg": 3.63, "Zr": 3.63}, "method": "Learned potentials made this structure. NEP89 quenched the two films, and PET-MAD relaxed them, and then, with every mass set to 25 u, melted the middle of the stack at 5000 K, held it at 3200 K for 4.5 ps, cooled it to 1400 K in 9 ps and then to 100 K, and relaxed it. r²SCAN at 500 eV (PAW, Γ point, dipole correction) then relaxed it for up to 12 steps, towards 0.12 eV/Å. Atoms tagged 0 stayed where the potentials put them, and those tagged 2 moved as one body. The undoped stacks' and crystalline oxides' values were calculated beforehand in the DFT code, with the same PAW files. A threshold shift is the vacuum step of a blank, which is the same stack with a layer of HfO₂, less this stack's.", "check_against_measurements": "This method missed its check: for six elements, differences between mean shifts were 0.32 V off, where 0.25 was allowed and predicting no change gives 0.44. That supports a large change's direction, and not its size. The other quantities are unchecked. No measured shift was compared for Zr.", "limits": "There is no silicon channel, gate metal or fixed charge, and the layer was put at the interface by hand. The potentials have no explicit long-range electrostatics. PET-MAD's energies favour large dipoles more than r²SCAN's do, so it probably exaggerates differences between layers. The slab's free faces can set its gap. The melt's height is fixed by an assumed volume for each oxide, which the added thickness mostly repeats.", "note": "This is one small glass. Its step scatters from glass to glass by 0.6 to 1.2 V, depending on the layer, so only the mean of many is a prediction. A state's shares are as the DFT code divides it among the atoms, and another division would give other shares.", "zero_of_the_shifts": "The blank only adds HfO₂ to HfO₂, which should shift nothing, yet its vacuum step lies 0.26 ± 0.05 V from that of the stack with no layer, for an unknown cause. So the zero of these shifts is unsure by about that much, and those from the blank were mostly more negative than the measured ones. This layer's mean shift is negative from the blank and positive from the stack with no layer, so the calculation doesn't show which way it moves a threshold.", "threshold_shift_of_all_cells_V": {"mean": -0.186, "standard_error": 0.068, "cells": 127, "mean_from_the_stack_with_no_layer": 0.075}, "r2SCAN": {"vacuum_step_hafnia_less_silica_eV": -1.128, "slab_gap_eV": 3.809, "highest_filled_state_shares": {"Si": 0.0, "O": 0.95, "Hf": 0.05, "Zr": 0.0, "Mg": 0.0}, "lowest_empty_state_shares": {"Si": 0.01, "O": 0.34, "Hf": 0.09, "Zr": 0.55, "Mg": 0.01}, "threshold_shift_V": -0.655, "largest_force_left_eV_per_angstrom": 0.106, "dopants": {"Mg": {"effective_coordination_number": 3.97, "oxygen_bond_angstrom": 2.002, "share_of_its_oxygens_on_Si": 0.4, "share_of_its_oxygens_on_Hf": 0.47}, "Zr": {"effective_coordination_number": 4.96, "oxygen_bond_angstrom": 2.065, "share_of_its_oxygens_on_Si": 0.41, "share_of_its_oxygens_on_Hf": 0.47}}, "Si_O_Si_bridges": 42, "oxygens_on_one_Si": 12, "O_O_bonds": 0}, "structure_from_the_learned_potentials": {"cell_angstrom": [10.5, 10.5, 29.0], "elements": "Si Si Si O O Si O Si O O O O O Si O Si O Si O O O Si O O Si O O O O O Si Si Si O Si Si O Si O O O O Si O Si O O O O O Si Si O O O Si Si O O O Si O O Si O O O O O O O O O O Hf O Hf Hf Hf O O Hf O O O O O O Hf Hf O Hf Hf O O Hf Hf O O Hf Hf Hf O O O Hf O Hf O Hf Hf O O O O O Hf O O Hf O O O O O O O O O O Hf O O O O O Hf O O Hf O O O Hf O Zr O Zr Mg Zr O O Mg O O O Mg Zr O Mg O O O O", "tags": "01111111100001010101110111110010001100111110011111000000000100001001011121112222112112211221212212122121211122121112112211112121121122212122222111111111111111111111", "positions_angstrom": [[6.223, 4.49, 6.685], [5.922, 4.31, 9.772], [8.344, 2.746, 10.856], [4.804, 5.314, 12.922], [2.828, 5.877, 18.202], [1.294, 5.613, 10.998], [0.992, 4.905, 9.562], [9.501, 6.599, 13.007], [0.026, 5.868, 11.966], [4.187, 0.811, 6.035], [7.568, 8.087, 6.136], [6.368, 3.982, 8.213], [7.666, 4.291, 5.937], [3.459, 0.051, 11.597], [9.73, 7.758, 7.618], [2.577, 3.93, 16.223], [4.166, 2.169, 8.229], [8.375, 1.836, 13.995], [9.373, 4.705, 7.872], [8.453, 2.333, 12.431], [2.453, 0.828, 12.532], [8.342, 9.097, 13.942], [4.89, 8.663, 6.49], [8.241, 8.459, 15.451], [5.981, 9.229, 11.997], [5.534, 5.858, 9.78], [6.851, 10.099, 10.967], [4.302, 0.938, 10.538], [3.679, 10.112, 8.328], [10.27, 10.38, 7.345], [7.421, 0.069, 9.531], [9.988, 9.17, 8.359], [6.169, 7.696, 6.945], [6.127, 0.39, 8.51], [5.214, 7.402, 9.621], [3.991, 4.198, 12.052], [9.416, 6.224, 5.588], [9.2, 7.764, 6.083], [9.699, 3.346, 10.228], [2.48, 4.806, 11.781], [7.926, 8.609, 19.811], [1.708, 7.104, 10.605], [2.258, 8.328, 9.757], [8.571, 9.499, 9.036], [10.389, 3.931, 8.884], [8.644, 0.207, 14.01], [8.083, 1.49, 9.869], [7.18, 3.856, 10.687], [3.671, 7.692, 9.11], [6.866, 8.897, 13.275], [9.216, 4.729, 6.242], [3.746, 9.859, 6.708], [6.428, 7.874, 8.569], [5.076, 3.48, 6.08], [2.205, 9.547, 6.168], [0.645, 10.102, 6.012], [0.906, 2.618, 6.343], [0.977, 9.071, 8.979], [0.717, 1.18, 5.54], [4.646, 3.727, 10.622], [3.995, 2.358, 6.609], [5.842, 6.102, 6.647], [2.51, 2.918, 6.217], [4.596, 0.791, 8.991], [3.985, 2.942, 13.079], [0.59, 2.769, 7.963], [10.373, 3.712, 5.666], [10.169, 6.377, 14.488], [10.183, 8.895, 5.317], [2.581, 7.398, 14.986], [3.989, 4.658, 15.973], [5.397, 8.021, 11.106], [9.821, 4.639, 21.861], [6.028, 0.676, 18.145], [7.011, 7.015, 16.258], [1.348, 4.984, 16.266], [1.072, 0.504, 22.154], [6.321, 8.413, 23.251], [2.817, 3.166, 23.253], [6.321, 9.887, 21.862], [6.115, 6.08, 17.892], [9.811, 2.204, 19.386], [6.32, 1.914, 21.668], [1.043, 8.877, 16.51], [8.036, 3.23, 19.435], [4.569, 1.87, 23.626], [1.07, 1.875, 23.626], [8.138, 0.756, 19.88], [6.369, 2.229, 19.489], [9.82, 3.168, 23.253], [2.822, 9.889, 21.868], [9.727, 7.502, 19.586], [6.317, 3.165, 23.253], [10.282, 6.51, 17.794], [1.07, 7.123, 23.627], [9.824, 8.417, 23.255], [4.567, 9.909, 18.565], [2.821, 1.917, 21.668], [4.44, 0.75, 20.093], [4.57, 0.503, 22.153], [4.568, 5.751, 22.146], [7.923, 10.064, 18.234], [6.324, 7.163, 21.664], [6.412, 8.644, 17.749], [8.066, 1.87, 23.624], [1.069, 9.987, 18.3], [4.553, 3.255, 19.582], [2.76, 2.053, 19.548], [8.071, 7.12, 23.62], [1.07, 5.756, 22.15], [6.43, 7.253, 19.586], [1.066, 4.317, 23.68], [6.118, 3.235, 17.484], [1.034, 3.287, 19.756], [2.673, 3.396, 17.784], [4.569, 4.311, 23.674], [0.957, 4.836, 18.416], [0.991, 6.025, 20.05], [9.826, 1.919, 21.67], [2.821, 8.415, 23.253], [4.644, 5.924, 19.984], [1.232, 8.484, 19.648], [4.477, 0.309, 15.539], [1.083, 0.736, 20.037], [8.069, 4.312, 23.676], [8.147, 6.136, 19.98], [9.823, 9.889, 21.866], [9.69, 9.161, 18.249], [2.893, 0.572, 18.09], [6.32, 4.636, 21.861], [2.907, 7.312, 19.581], [8.082, 1.272, 17.046], [4.572, 7.118, 23.62], [2.819, 7.166, 21.666], [9.831, 7.169, 21.667], [3.293, 8.57, 17.686], [8.069, 5.751, 22.149], [5.666, 6.893, 14.968], [2.817, 4.639, 21.865], [8.07, 0.501, 22.153], [4.572, 9.56, 23.678], [8.069, 9.561, 23.679], [1.073, 9.565, 23.683], [4.632, 4.725, 18.17], [7.676, 5.162, 15.768], [2.929, 9.235, 15.753], [4.64, 8.465, 19.901], [3.336, 1.454, 14.196], [6.595, 5.384, 13.775], [0.719, 6.936, 15.952], [4.656, 10.011, 12.606], [7.009, 2.323, 14.763], [3.98, 6.094, 14.536], [9.485, 2.541, 14.983], [0.141, 1.186, 17.729], [9.865, 3.675, 17.749], [0.495, 1.563, 15.782], [8.171, 3.356, 16.625], [2.703, 9.392, 10.856], [6.091, 1.384, 16.261], [1.846, 0.234, 15.042], [9.415, 8.279, 13.015], [8.068, 5.985, 12.852], [2.131, 2.73, 15.276]]}, "structure_after_r2SCAN": {"cell_angstrom": [10.5, 10.5, 29.0], "elements": "Si Si Si O O Si O Si O O O O O Si O Si O Si O O O Si O O Si O O O O O Si Si Si O Si Si O Si O O O O Si O Si O O O O O Si Si O O O Si Si O O O Si O O Si O O O O O O O O O O Hf O Hf Hf Hf O O Hf O O O O O O Hf Hf O Hf Hf O O Hf Hf O O Hf Hf Hf O O O Hf O Hf O Hf Hf O O O O O Hf O O Hf O O O O O O O O O O Hf O O O O O Hf O O Hf O O O Hf O Zr O Zr Mg Zr O O Mg O O O Mg Zr O Mg O O O O", "tags": "01111111100001010101110111110010001100111110011111000000000100001001011121112222112112211221212212122121211122121112112211112121121122212122222111111111111111111111", "positions_angstrom": [[6.223, 4.49, 6.685], [5.904, 4.307, 9.757], [8.337, 2.722, 10.794], [4.8, 5.241, 12.792], [2.859, 5.758, 18.008], [1.291, 5.576, 10.948], [1.029, 4.891, 9.5], [9.437, 6.546, 12.86], [-0.041, 5.838, 11.81], [4.187, 0.811, 6.035], [7.568, 8.087, 6.136], [6.368, 3.982, 8.213], [7.666, 4.291, 5.937], [3.409, 0.056, 11.537], [9.73, 7.758, 7.618], [2.588, 3.824, 16.039], [4.166, 2.169, 8.229], [8.391, 1.749, 13.882], [9.373, 4.705, 7.872], [8.481, 2.254, 12.336], [2.381, 0.859, 12.417], [8.336, 9.036, 13.834], [4.89, 8.663, 6.49], [8.272, 8.378, 15.332], [5.948, 9.293, 11.968], [5.596, 5.874, 9.835], [6.85, 10.176, 10.972], [4.294, 0.944, 10.526], [3.679, 10.112, 8.328], [10.27, 10.38, 7.345], [7.428, 0.08, 9.512], [9.988, 9.17, 8.359], [6.169, 7.696, 6.945], [6.127, 0.39, 8.51], [5.217, 7.4, 9.612], [3.957, 4.13, 11.962], [9.416, 6.224, 5.588], [9.2, 7.764, 6.083], [9.68, 3.393, 10.225], [2.426, 4.731, 11.767], [7.943, 8.487, 19.605], [1.758, 7.062, 10.6], [2.261, 8.294, 9.732], [8.571, 9.499, 9.036], [10.389, 3.931, 8.884], [8.693, 0.13, 13.904], [8.134, 1.496, 9.763], [7.111, 3.772, 10.698], [3.675, 7.66, 9.073], [6.82, 8.917, 13.243], [9.216, 4.729, 6.242], [3.746, 9.859, 6.708], [6.428, 7.874, 8.569], [5.076, 3.48, 6.08], [2.205, 9.547, 6.168], [0.645, 10.102, 6.012], [0.906, 2.618, 6.343], [0.977, 9.071, 8.979], [0.717, 1.18, 5.54], [4.561, 3.728, 10.491], [3.995, 2.358, 6.609], [5.842, 6.102, 6.647], [2.51, 2.918, 6.217], [4.596, 0.791, 8.991], [4.039, 2.855, 12.964], [0.59, 2.769, 7.963], [10.373, 3.712, 5.666], [10.122, 6.296, 14.326], [10.183, 8.895, 5.317], [2.57, 7.281, 14.806], [4.011, 4.531, 15.792], [5.365, 8.101, 11.062], [9.857, 4.51, 21.66], [6.071, 0.54, 17.965], [7.023, 6.905, 16.089], [1.372, 4.889, 16.08], [1.108, 0.375, 21.954], [6.357, 8.284, 23.05], [2.853, 3.037, 23.053], [6.357, 9.758, 21.661], [6.136, 5.95, 17.703], [9.848, 2.07, 19.197], [6.356, 1.785, 21.468], [1.061, 8.768, 16.32], [8.061, 3.093, 19.229], [4.605, 1.741, 23.426], [1.106, 1.746, 23.426], [8.18, 0.625, 19.683], [6.399, 2.091, 19.3], [9.856, 3.039, 23.053], [2.858, 9.76, 21.667], [9.754, 7.382, 19.395], [6.353, 3.036, 23.052], [10.296, 6.392, 17.611], [1.106, 6.994, 23.426], [9.86, 8.288, 23.055], [4.6, 9.788, 18.362], [2.857, 1.788, 21.467], [4.482, 0.619, 19.891], [4.606, 0.374, 21.952], [4.604, 5.622, 21.946], [7.967, 9.935, 18.025], [6.36, 7.034, 21.464], [6.442, 8.513, 17.55], [8.102, 1.741, 23.424], [1.106, 9.856, 18.124], [4.573, 3.125, 19.389], [2.791, 1.933, 19.354], [8.107, 6.991, 23.419], [1.106, 5.627, 21.95], [6.458, 7.13, 19.39], [1.102, 4.188, 23.479], [6.137, 3.102, 17.307], [1.071, 3.16, 19.57], [2.686, 3.277, 17.593], [4.605, 4.182, 23.474], [0.977, 4.71, 18.232], [1.021, 5.9, 19.854], [9.862, 1.79, 21.469], [2.857, 8.286, 23.053], [4.675, 5.793, 19.787], [1.267, 8.36, 19.47], [4.489, 0.195, 15.438], [1.11, 0.61, 19.844], [8.105, 4.183, 23.475], [8.178, 6.012, 19.779], [9.859, 9.76, 21.666], [9.733, 9.038, 18.079], [2.919, 0.454, 17.908], [6.356, 4.508, 21.661], [2.938, 7.192, 19.381], [8.112, 1.168, 16.872], [4.608, 6.989, 23.419], [2.855, 7.037, 21.466], [9.867, 7.04, 21.467], [3.29, 8.456, 17.507], [8.105, 5.622, 21.948], [5.655, 6.815, 14.833], [2.853, 4.51, 21.664], [8.106, 0.372, 21.953], [4.608, 9.431, 23.478], [8.105, 9.432, 23.478], [1.109, 9.436, 23.483], [4.657, 4.597, 17.984], [7.655, 5.034, 15.586], [2.951, 9.11, 15.567], [4.671, 8.342, 19.695], [3.365, 1.362, 14.073], [6.584, 5.24, 13.66], [0.712, 6.837, 15.773], [4.602, 10.055, 12.587], [7.008, 2.22, 14.613], [3.975, 6.004, 14.394], [9.495, 2.461, 14.861], [0.167, 1.052, 17.544], [9.894, 3.557, 17.583], [0.502, 1.43, 15.601], [8.185, 3.256, 16.488], [2.714, 9.349, 10.832], [6.105, 1.279, 16.104], [1.883, 0.12, 14.873], [9.358, 8.223, 12.856], [7.996, 5.954, 12.715], [2.126, 2.622, 15.104]]}, "run_times": ["melt and quench of 2 cells with the learned potential PET-MAD, 64 runs (164 atoms): 2,145 to 4,724 s each on 4 vCPUs (AMD EPYC, Intel Xeon).", "r²SCAN relaxation, 127 runs (164 atoms): 98 to 1,416 s each on 16 vCPUs (AMD EPYC, Intel Xeon).", "HSE06 single point, 4 runs (164 atoms): 370 to 740 s each on 16 vCPUs (AMD EPYC, Intel Xeon)."]}